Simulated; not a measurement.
{"formula": "Mn3OCl5", "space_group": "P-1", "property": "electric field gradients and quadrupole couplings", "method": {"name": "r²SCAN+U+rVV10 (U = 1.7 eV on Mn)", "program": "dft", "known_error": "In our tests on 74 crystals, none a known magnet or with a U, 83 quadrupole couplings lay typically 10% from the measured ones, but small ones can be far off, and in four salts with nearly degenerate d orbitals Fe's Mössbauer splittings were mostly 1.6 to 3 times too large."}, "notes": ["The gradients are for atoms at rest. Vzz is the tensor's principal value of largest size. A coupling is the size of eQVzz/h, for the isotope's tabulated quadrupole moment Q (Stone, IAEA, INDC(NDS)-0833, 2021). A site's number counts its element's sites in the structure's order.", "The gradients are those of the magnetic state, whose order, uneven filling of the orbitals or slight distortion can give a site a gradient or an asymmetry that the structure's symmetry forbids. Where it makes a site's atoms differ, the largest is given. An NQR line leaves out the hyperfine field of that order, which would split it.", "The remaining notes are on the crystal's structure and ground state.", "In our tests on five chlorides and bromides, the gap in r²SCAN with a U was up to 1.5 eV too narrow.", "r²SCAN+U+rVV10 can choose the wrong magnetic order, or give one to a crystal that really has none."], "caution": "Some of these results are doubtful; see the notes after them.", "values": {"sites": {"Mn1": {"Vzz_1e21_V_per_m2": -3.29, "asymmetry": 0.32, "isotope": "55Mn", "quadrupole_coupling_size_MHz": 26.3, "highest_NQR_line_MHz": 7.73}, "Mn2": {"Vzz_1e21_V_per_m2": -2.73, "asymmetry": 0.33, "isotope": "55Mn", "quadrupole_coupling_size_MHz": 21.7, "highest_NQR_line_MHz": 6.39}, "Mn3": {"Vzz_1e21_V_per_m2": -4.97, "asymmetry": 0.47, "isotope": "55Mn", "quadrupole_coupling_size_MHz": 39.6, "highest_NQR_line_MHz": 11.4}, "Mn4": {"Vzz_1e21_V_per_m2": -1.28, "asymmetry": 0.47, "isotope": "55Mn", "quadrupole_coupling_size_MHz": 10.2, "highest_NQR_line_MHz": 2.96}, "O": {"Vzz_1e21_V_per_m2": -7.83, "asymmetry": 0.7, "isotope": "17O", "quadrupole_coupling_size_MHz": 4.85, "highest_NQR_line_MHz": 1.35}, "Cl1": {"Vzz_1e21_V_per_m2": -5.44, "asymmetry": 0.96, "Vzz_axis": "at 88° to its shortest bond (to Mn)", "isotope": "35Cl", "quadrupole_coupling_size_MHz": 10.7, "highest_NQR_line_MHz": 6.14}, "Cl2": {"Vzz_1e21_V_per_m2": 5.95, "asymmetry": 0.75, "Vzz_axis": "towards a neighbouring Mn", "isotope": "35Cl", "quadrupole_coupling_size_MHz": 11.8, "highest_NQR_line_MHz": 6.4}, "Cl3": {"Vzz_1e21_V_per_m2": -2.96, "asymmetry": 0.82, "Vzz_axis": "at 61° to its shortest bond (to Mn)", "isotope": "35Cl", "quadrupole_coupling_size_MHz": 5.85, "highest_NQR_line_MHz": 3.24}, "Cl4": {"Vzz_1e21_V_per_m2": 1.87, "asymmetry": 0.56, "Vzz_axis": "at 83° to its shortest bond (to Mn)", "isotope": "35Cl", "quadrupole_coupling_size_MHz": 3.7, "highest_NQR_line_MHz": 1.94}, "Cl5": {"Vzz_1e21_V_per_m2": -4.72, "asymmetry": 0.85, "Vzz_axis": "at 85° to its shortest bond (to Mn)", "isotope": "35Cl", "quadrupole_coupling_size_MHz": 9.32, "highest_NQR_line_MHz": 5.19}}}, "structure": {"cell": {"a": 7.192, "b": 6.784, "c": 8.084, "alpha": 102.67, "beta": 103.9, "gamma": 89.25}, "sites": [["Mn", "1a", 0, 0, 0], ["Mn", "1c", 0, 0.5, 0], ["Mn", "2i", 0.3193, 0.3242, 0.2792], ["Mn", "2i", 0.3423, 0.8281, 0.3394], ["O", "2i", 0.134, 0.2554, 0.027], ["Cl", "2i", 0.0688, 0.5878, 0.3165], ["Cl", "2i", 0.0755, 0.0756, 0.3162], ["Cl", "2i", 0.4172, 0.9173, 0.6693], ["Cl", "2i", 0.277, 0.7446, 0.0105], ["Cl", "2i", 0.4121, 0.4222, 0.6513]], "relaxed_in": "r²SCAN+U+rVV10 (U = 1.7 eV on Mn)", "starting_structure": "a calculated one from the Alexandria database"}, "ground_state": {"method": "r²SCAN+U+rVV10", "program": "dft", "energy_above_hull_meV_per_atom": 116, "magnetic_order": "antiferromagnetic", "kind_of_order_is_decided_in_this_method": false}, "notes_on_the_results": {"notes": ["By Löwdin's projections, Cl1's p orbital along the axis of Vzz holds 1.89 electrons, and the two across it 1.82 each on average; Cl2's p orbital along the axis of Vzz holds 1.78 electrons, and the two across it 1.88 each on average; Cl5's p orbital along the axis of Vzz holds 1.92 electrons, and the two across it 1.85 each on average. These counts move charge from anions to cations, so they compare only between sites with like neighbours, and to about 0.03 electron. In our tests an imbalance of under 0.2 electron followed the gradient poorly.", "Where the asymmetry is near 1, Vzz's sign and axis say little.", "The remaining notes are on the crystal's structure and ground state.", "The crystal's relaxation moved far from the starting structure.", "The magnetic order is undecided, since the lowest states are too close to rank with confidence.", "The electrons with a U may settle in several states, and this is the lowest that a search found in this cell."]}, "run_times": {"this_property": ["r²SCAN+U+rVV10 single point with electric field gradients (36 atoms, 64 k-points, spin-polarised): 97 s on 16 vCPUs (Intel Xeon).", "r²SCAN+U+rVV10 single point (36 atoms, 64 k-points, spin-polarised): 3.2 min on 16 vCPUs (Intel Xeon).", "Together these used 78 vCPU-minutes."]}}